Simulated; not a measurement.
{"formula": "Ti5Mo", "space_group": "P-1", "property": "plasma frequency and Fermi velocity", "method": {"name": "r²SCAN", "program": "The DFT code and BoltzTraP2 26.3.1", "known_error": "In our tests on 28 metals, its plasma frequencies missed the measured ones by 13% in the median and were mostly too high, most of all in the magnets Fe and FeSn, at 1.7 and 2.6 times the measured."}, "notes": ["BoltzTraP2 interpolated the bands from 2774 irreducible k-points. The sums over the Fermi surface are at 300 K, without spin–orbit coupling. The plasma frequency is Drude's, unscreened. All electrons are taken to have one mean free path λ, which isn't calculated. Correlations that make electrons heavier are left out."], "structure": {"cell": {"a": 2.871, "b": 5.424, "c": 6.93, "alpha": 77.25, "beta": 78.62, "gamma": 75.79}, "sites": [["Ti", "1a", 0, 0, 0], ["Ti", "2i", 0.2229, 0.1866, 0.3295], ["Ti", "2i", 0.4641, 0.3356, 0.6791], ["Mo", "1e", 0.5, 0.5, 0]], "relaxed_in": "r²SCAN", "starting_structure": "a calculated one from the Alexandria database"}, "values": {"plasma_frequency_eV": 3.11, "rms_fermi_velocity_1e5_m_per_s": 2.4, "resistivity_times_mean_free_path_1e-16_ohm_m2": 13.1, "lowest_plasma_frequency_eV": 2.41, "highest_plasma_frequency_eV": 3.63, "resistivity_times_mean_free_path_along_best_axis_1e-16_ohm_m2": 9.75, "resistivity_times_mean_free_path_along_worst_axis_1e-16_ohm_m2": 19.9}, "ground_state": {"method": "r²SCAN", "program": "dft", "energy_above_hull_meV_per_atom": 33, "magnetic_order": "none"}, "notes_on_the_results": {"notes": ["The plasma frequency is 3.63 eV at 7° from a, 3.16 at 9° from b and 2.41 at 5° from the normal to the ab plane, with a root mean square of 3.11.", "The resistivity times λ is 9.75 × 10⁻¹⁶ Ω m² at 5° from a, 13.2 at 11° from b and 19.9 at 6° from the normal to the ab plane, with a harmonic mean of 13.1."]}, "run_times": {"this_property": ["r²SCAN single point with band energies, 6 runs (6 atoms, 462 k-points): from 9 s (bands at 320 k-points) to 19 s (bands at 1,082 k-points) on 16 vCPUs, summing to 80 s.", "BoltzTraP2, band interpolation and Boltzmann transport, 3 runs (6 atoms, 7 bands): from 8 s (1,082 irreducible k-points) to 46 s (2,774 irreducible k-points) on 4 vCPUs (AMD EPYC), summing to 64 s.", "Together these used 26 vCPU-minutes."]}}